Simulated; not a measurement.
{"title": "Diffusion of Y through orthorhombic MoN, by Mo vacancies", "series": ["Guests in orthorhombic MoN, on the Mo site", "Y in conducting nitrides, on a metal's site"], "method": "Plane-wave PAW DFT in our DFT code, in a neutral periodic cell of the ideal crystal, of fixed size, at 0 K, with no zero-point energy or spin–orbit coupling. The learned potential PET-OMat-S 1.0 proposed starting structures, and gives none of the values. r²SCAN relaxed them with quicker settings: a 2×2×2 k-mesh, a smearing of 0.2 eV, coarser grids, larger cores for a host's late metals, and plane waves that fade out around 390 eV. r²SCAN's energies are single points at those structures, on a 7×7×6 mesh (interpolated from a coarser one) with that cutoff at 510 eV and a search for lower electronic and magnetic states, and are extrapolated from a smearing of 0.1 eV to none. PBEsol, RPBE and optB86b-vdW gave single points on the coarse mesh, with spin only where r²SCAN has moments and with those structures stretched to each one's own lattice, and take r²SCAN's correction for the mesh.", "search": "The potential found 18 forms and tried 90 paths between them. r²SCAN then made 17 relaxations, screened the saddles that could matter by single points, and made 11 climbing-image elastic bands, from bent starts. No saddle's vibrations were calculated. The search allows one vacancy, within 4.8 Å of the guest, and at most one host atom on a wrong site, so it leaves out clusters of vacancies. This is diffusion through the perfect lattice, while in a real film grain boundaries are often much faster.", "definitions": "The migration barrier is the highest saddle of the lowest path found on which the guest can travel without end, over the defect's lowest form. The pair has to travel as a whole, so the vacancy must also get round the guest, or leave it and come back. A binding energy is positive where the two attract. The activation energies are the highest saddle over the lone guest on its site, with and without the cost of making the vacancy, and hold at low temperature while few guests are paired. But where a vacancy costs less than the binding energy, most guests on these sites are paired in equilibrium, so the one with equilibrium vacancies counts from the pair, and equals the migration barrier. Clusters aren't allowed for. A guest that prefers another sort of site has to pay that difference too. A removed host atom goes to a reservoir at either of two limits. Each is where the host meets that pure element (body-centred cubic Mo; N₂ gas) or, if that comes first, where the other element's vacancies cost nothing. Each method has its own limits, which are named as in r²SCAN. These are outer bounds, which ignore antisites, the host's other compounds and any that the guest would form. A relaxation volume is by how much the defect would swell the crystal at a fixed shape (which the bulk modulus also assumes), and directions are on the conventional cell's three axes.", "known_errors": "Against measurements, the main method's activation energies with equilibrium vacancies, taken at a pure element's chemical potential or midway between the two and not at these records' narrower limits, were 51% off on average (2.25 eV, and at worst 101% too high, for Mo in MoSi₂) for 10 cases in TiC, ZrC, NbC, NiAl, MoSi₂, TiSi₂, CoSi₂ and TiN, and 9 were too high. That misses our mark for the values. The other functionals erred alike. The cell's size and the search's limits explain a part. The rest, which wasn't tested, is probably that real samples are off stoichiometry, and diffuse by clusters of defects or along boundaries. So diffusion in a real film may be many decades faster. The barrier wasn't checked apart from the other terms. In tests, a final mesh 1.6 times as dense moved 9 barriers by 0.01 eV on average (0.4% of their size, and 0.03 eV at most), and 21 vacancies' formation energies by 0.03 eV on average (1.4% of their size, and 0.13 eV at most). Cells of twice the size moved 14 barriers by 0.09 eV on average (3.0% of their size, and 0.39 eV at most), and 12 vacancies' formation energies by 0.07 eV on average (2.3% of their size, and 0.29 eV at most). VASP in our DFT code's place moved 7 barriers by 0.01 eV on average (0.3% of their size, and 0.02 eV at most), and 4 vacancies' formation energies by 0.01 eV on average (0.3% of their size, and 0.02 eV at most). The search can miss a lower path or form. Of 53 routes that a test searched again, twice as hard and with other potentials, 4 ended with a saddle or a resting form over 0.1 eV lower, and 2 with one that much higher, by up to 23% of the barrier. Binding energies are less sure in proportion. The denser mesh moved 7 of them by 0.03 eV on average (9% of their size, and 0.06 eV at most), and the larger cells moved 10 by 0.04 eV (10%, and 0.14 eV at most).", "doubts": ["Some of these results are doubtful; see the notes after them."], "host": {"name": "orthorhombic MoN", "structure": "MnP type, a distortion of the NiAs stacking, as a model of the hexagonal δ phase, which is unstable at 0 K in r²SCAN", "space_group": "Pnma (62)", "r²SCAN lattice constants, Å": [5.619, 2.854, 5.016], "r²SCAN bulk modulus, GPa": 355, "supercell": "96 sites, at least 10.24 Å from their images", "formation energy, eV per atom": {"r²SCAN": -0.51, "PBEsol": -0.61, "RPBE": -0.22, "optB86b-vdW": -0.59}, "r²SCAN mean Bader charges, e": {"Mo": 1.48, "N": -1.48}, "r²SCAN chemical potentials, in eV from the pure elements'": {"Mo-rich": {"Mo": 0.0, "N": -1.03}, "N-rich": {"Mo": -1.03, "N": 0.0}}}, "values": {"migration barrier, eV": {"r²SCAN": 3.4, "PBEsol": 3.45, "RPBE": 3.22, "optB86b-vdW": 3.39}, "vacancy's formation energy, eV": {"against pure Mo": {"r²SCAN": 1.04, "PBEsol": 1.07, "RPBE": 0.53, "optB86b-vdW": 1.07}, "Mo-rich": {"r²SCAN": 1.04, "PBEsol": 1.07, "RPBE": 0.53, "optB86b-vdW": 1.07}, "N-rich": {"r²SCAN": 0.01, "PBEsol": 0.0, "RPBE": 0.09, "optB86b-vdW": 0.0}}, "activation energy with equilibrium vacancies, eV": {"Mo-rich": {"r²SCAN": 3.42, "PBEsol": 3.82, "RPBE": 3.22, "optB86b-vdW": 3.72}, "N-rich": {"r²SCAN": 3.4, "PBEsol": 3.45, "RPBE": 3.22, "optB86b-vdW": 3.39}}, "binding energy of the lowest pair, eV": {"r²SCAN": 1.02, "PBEsol": 0.69, "RPBE": 0.83, "optB86b-vdW": 0.74}, "activation energy at a fixed concentration of vacancies, eV": {"r²SCAN": 2.38, "PBEsol": 2.75, "RPBE": 2.4, "optB86b-vdW": 2.65}, "r²SCAN binding energy of a pair 4.04 Å apart, partly with the quicker settings, eV": -0.01, "the path's highest hop that moves the guest": {"in which": "the guest moves 2.14 Å", "its top over the lowest pair, eV": {"r²SCAN": 0.87, "PBEsol": 1.02, "RPBE": 0.89, "optB86b-vdW": 0.97}}, "directions": "That barrier is for travel along [0 1 0] or any equivalent. A vacancy that goes further than 4.8 Å from the guest wasn't tried, and might open more directions at that barrier.", "migration barrier within the (1 0 0) plane or any equivalent (an upper bound), eV": {"r²SCAN": 3.59, "PBEsol": 3.75, "RPBE": 3.34, "optB86b-vdW": 3.59}, "migration barrier in all three dimensions (an upper bound), eV": {"r²SCAN": 3.73, "PBEsol": 3.84, "RPBE": 3.56, "optB86b-vdW": 3.73}, "agreement": "r²SCAN, PBEsol, RPBE and optB86b-vdW put the migration barrier from 3.22 to 3.45 eV, a spread of 7% of r²SCAN's value."}, "rates": {"about": "Each is log₁₀ of a rate in s⁻¹, as ν exp(−E/kT) with that functional's energy. ν is 7.2 THz, the frequency in a sine-shaped well of the limiting hop's r²SCAN height, length and mass. That leaves out the entropy and the number of equivalent hops, which can add two or more decades, and an error of 0.1 eV is 0.75 decades at 400 °C.", "one pair's passages over the highest saddle": {"100 °C": {"r²SCAN": -33.1, "PBEsol": -33.7, "RPBE": -30.7, "optB86b-vdW": -33.0}, "400 °C": {"r²SCAN": -12.6, "PBEsol": -12.9, "RPBE": -11.3, "optB86b-vdW": -12.5}, "800 °C": {"r²SCAN": -3.1, "PBEsol": -3.3, "RPBE": -2.3, "optB86b-vdW": -3.1}}}, "the lowest form, in r²SCAN": {"form": "The guest is on a site of Mo, 0.26 Å from its centre. Empty site: Mo (2.4 Å from the guest).", "guest's nearest atoms' distances, Å": {"N": [2.21, 2.23, 2.27, 2.3, 2.41, 2.47], "Mo": [2.84, 2.87, 2.87]}, "guest's Bader charge, e": 1.9, "guest's Bader volume, Å³": 11.5, "guest's moment, μB": 0.0, "relaxation volume, Å³": 2.8, "atoms around the guest (x y z from it, Å)": "N -1.64 -1.41 0.47; N 1.69 0.29 1.42; N 1.38 -1.32 -1.22; N -1.50 1.64 0.57; N 1.37 1.60 -1.17; N -1.35 0.17 -2.05; Mo 0.05 1.76 2.22; Mo 2.82 0.16 -0.47; Mo -2.82 0.20 -0.49; Mo 0.00 -2.88 -0.27; Mo 0.01 3.08 -0.18; Mo 0.03 -1.32 -2.97; N -1.30 0.21 3.01; N 1.47 -2.65 1.28; Mo 0.04 1.64 -2.98"}, "the highest saddle, in r²SCAN": {"on a hop in which": "an atom of Mo moves 1.82 Å", "that atom's nearest atoms' distances, Å": {"N": [1.96, 1.96, 1.96, 2.41], "Mo": [2.49]}, "guest's nearest atoms' distances, Å": {"N": [2.24, 2.28, 2.28, 2.31, 2.33, 2.38], "Mo": [2.82, 2.84, 2.9]}, "guest's Bader charge, e": 1.87, "guest's Bader volume, Å³": 11.4, "guest's moment, μB": 0.03, "relaxation volume, Å³": 6.8, "atoms around the guest (x y z from it, Å)": "N 1.55 1.49 -0.61; N -1.41 1.42 1.09; N 1.58 -1.55 -0.56; N -1.37 -1.49 1.12; N -1.84 -0.07 -1.42; N 1.37 -0.04 1.95; Mo -0.47 -0.61 -2.72; Mo 2.82 0.00 0.39; Mo -2.87 -0.09 0.41; Mo -0.02 2.96 0.10; Mo -0.03 -3.03 0.12; Mo -0.05 1.34 2.90; Mo -0.04 -1.41 2.87; N 1.34 -0.01 -3.16; N -1.49 2.79 -1.40; N -1.43 -2.82 -1.44"}, "path": {"about": "Energies here are r²SCAN's with the quicker settings, over form A, which is the lowest with the final ones. These hops can be repeated without end, and each round advances the guest by 1.43 Å along [0 1 0] on average.", "forms": {"A": {"energy, eV": 0.0, "form": "The guest is on a site of Mo, 0.26 Å from its centre. Empty site: Mo (2.4 Å from the guest)."}, "B": {"energy, eV": 2.86, "form": "The guest is on a site of Mo, 0.14 Å from its centre. Empty or shared sites: Mo (2.5 Å from the guest), Mo (2.5 Å from the guest). An atom of Mo (2.9 Å from the guest) lies off the sites, 1.94 Å from an atom of N."}}, "hops": [{"from": "A", "to": "B", "in which": "an atom of Mo moves 1.82 Å", "top, eV": 3.4}, {"from": "B", "to": "A", "in which": "an atom of Mo moves 1.82 Å", "top, eV": 3.4}, {"from": "A", "to": "A", "in which": "the guest moves 2.14 Å", "top, eV": 0.9}]}, "notes_on_the_results": {"doubts": ["With the quicker settings the perfect supercell distorts by itself, and gains 0.07 eV. Its defects may distort it differently, so their energies are uncertain by about that much.", "The final run for another saddle fell 0.03 eV into another electronic or magnetic state, and the atoms weren't relaxed again."]}, "run_times": ["r²SCAN relaxation of the perfect supercell, in our DFT code (96 atoms): 48 s on 16 vCPUs (AMD EPYC).", "r²SCAN single points at the full cutoff, on the fine mesh with a search for lower electronic states, and on the coarse mesh, in our DFT code, 2 runs (95 to 96 atoms): 509 to 607 s each on 16 vCPUs (AMD EPYC).", "single points in PBEsol, RPBE, optB86b-vdW, in our DFT code, 2 runs (95 to 96 atoms): 63 to 98 s each on 8 vCPUs (AMD EPYC).", "relaxations of a reference crystal or molecule in each functional, in our DFT code, 8 runs (1 to 8 atoms): 6 to 66 s each on 8 vCPUs (AMD EPYC).", "a search for forms and paths with the learned potential PET-OMat-S 1.0, which only proposes structures (95 atoms): 1,091 s on 8 vCPUs (AMD EPYC).", "a stretch of the search for the lowest path, which is many r²SCAN relaxations and elastic bands, in our DFT code (95 atoms): 256 s on one H100.", "r²SCAN single points at the full cutoff, on the fine mesh with a search for lower electronic states, and on the coarse mesh, in our DFT code, 9 runs (95 to 96 atoms): 30 to 54 s each on one H100.", "single points in PBEsol, RPBE, optB86b-vdW, in our DFT code, 2 runs (95 to 96 atoms): 14 to 131 s each on one H100.", "a search for single sites' forms with the learned potential PET-OMat-S 1.0, which only proposes structures, 2 runs (95 to 96 atoms): 52 to 493 s each on 4 vCPUs (AMD EPYC).", "r²SCAN relaxations of one site, in our DFT code, 2 runs (95 to 96 atoms): 68 to 107 s each on 8 vCPUs (AMD EPYC, AMD EPYC 9755)."]}